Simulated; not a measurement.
{"formula": "Cs3NaPb4", "space_group": "Cmcm", "property": "spin–orbit splittings at the band edges", "method": {"name": "r²SCAN with spin–orbit coupling", "program": "dft", "known_error": "In our tests on 11 semiconductors with no atom heavier than tellurium, r²SCAN's split-off energies were typically 5% under the measured ones (in Carrier and Wei, arXiv:cond-mat/0403409), while its gaps are usually too narrow, and its spin splittings have had only one test against measurement (Sakano et al., arXiv:1205.3005)."}, "notes": ["The bands, and so the gap, were made self-consistent with spin–orbit coupling, with no atom moved.", "The crystal has an inversion, which with time reversal keeps every level twofold, so no band's spins are split.", "Coordinates of k are in the reciprocal axes of the conventional cell."], "caution": "The crystal's structure or ground state is in some doubt; see the notes after the results.", "structure": {"cell": {"a": 7.416, "b": 17.507, "c": 11.175}, "sites": [["Cs", "4c", 0, 0.2373, 0.25], ["Cs", "8f", 0, 0.3885, 0.5548], ["Na", "4a", 0, 0, 0], ["Pb", "8f", 0, 0.1715, 0.6137], ["Pb", "8g", 0.2179, 0.9528, 0.25]], "relaxed_in": "r²SCAN", "starting_structure": "a measured one from the Crystallography Open Database"}, "values": {"r²SCAN_gap_without_the_coupling_eV": 0.77, "r²SCAN_gap_with_the_coupling_eV": 0.71, "valence_top_at": "near k = (0.5, 0, 0)", "conduction_bottom_at": "zone-boundary point k = (0, 1, 0)", "valence_spin_splitting_meV": 0, "valence_spin_splitting_coefficient_α_eV_Å": 0, "conduction_spin_splitting_meV": 0, "conduction_spin_splitting_coefficient_α_eV_Å": 0}, "ground_state": {"method": "r²SCAN", "program": "dft", "energy_above_hull_meV_per_atom": 0, "magnetic_order": "none"}, "notes_on_the_results": {"notes": ["Without the coupling, neither edge is a threefold level that lies clear of the other bands, so no split-off energy is given.", "The remaining notes are on the crystal's structure and ground state.", "Spin–orbit coupling narrows the gap in r²SCAN little, if at all. In our tests on such compounds of Pb, Bi or Po, that gap was typically 20 to 30% narrower than HSE06's, which may itself be too wide."]}, "run_times": {"this_property": ["r²SCAN+SOC single point with band energies (16 atoms, 24 k-points, with a search for the band edges over many further k-points): 45 s on 16 vCPUs (AMD EPYC)."]}}